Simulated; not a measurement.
{"formula": "CsLaP4O12", "space_group": "P2_1", "property": "relaxed structure and ground state", "method": {"name": "revPBE", "program": "dft", "in_general": "The crystal is relaxed with density functional theory in a plane-wave PAW code, using revPBE, a GGA functional, with spin. DFT starts from a learned potential's guess (PET-MAD or PET-OMat) where that lies near the starting structure, and from the starting structure too where the guess goes far. A few collinear magnetic orders are tried wherever a moment survives, and the relaxation keeps the starting symmetry unless such an order lowers it. All this is at 0 K, for perfectly ordered crystals, without zero-point energy, spin–orbit coupling, a Hubbard U or long-range dispersion forces."}, "structure": {"cell": {"a": 7.397, "b": 9.521, "c": 9.082, "beta": 99.62}, "sites": [["Cs", "2a", 0.1687, 0.0019, 0.1714], ["La", "2a", 0.2995, 0.8344, 0.6976], ["P", "2a", 0.1478, 0.4589, 0.5423], ["P", "2a", 0.1933, 0.4102, 0.2277], ["P", "2a", 0.4141, 0.6122, 0.0774], ["P", "2a", 0.4368, 0.2256, 0.6224], ["O", "2a", 0.0057, 0.8692, 0.8153], ["O", "2a", 0.0382, 0.8908, 0.4925], ["O", "2a", 0.167, 0.5926, 0.6319], ["O", "2a", 0.2285, 0.4891, 0.3896], ["O", "2a", 0.2256, 0.5402, 0.1183], ["O", "2a", 0.2861, 0.3464, 0.6371], ["O", "2a", 0.34, 0.3005, 0.2272], ["O", "2a", 0.3479, 0.0843, 0.5926], ["O", "2a", 0.3554, 0.6855, 0.9316], ["O", "2a", 0.4322, 0.7797, 0.4744], ["O", "2a", 0.4305, 0.0079, 0.9054], ["O", "2a", 0.4539, 0.7345, 0.2047]], "relaxed_in": "revPBE", "starting_structure": "a measured one from the Crystallography Open Database", "before_relaxation": {"space_group": "P2_1", "cell": {"a": 7.218, "b": 9.254, "c": 8.864, "beta": 99.38}, "sites": [["Cs", "2a", 0.174, 0, 0.1749], ["La", "2a", 0.2978, 0.8346, 0.6973], ["P", "2a", 0.1474, 0.459, 0.544], ["P", "2a", 0.1946, 0.411, 0.2282], ["P", "2a", 0.4168, 0.6121, 0.0731], ["P", "2a", 0.4393, 0.2267, 0.6251], ["O", "2a", 0.005, 0.8675, 0.8175], ["O", "2a", 0.0374, 0.8892, 0.489], ["O", "2a", 0.1624, 0.5924, 0.6349], ["O", "2a", 0.2231, 0.4913, 0.3886], ["O", "2a", 0.2305, 0.54, 0.117], ["O", "2a", 0.2875, 0.3465, 0.6333], ["O", "2a", 0.3433, 0.3007, 0.2329], ["O", "2a", 0.3521, 0.0841, 0.5941], ["O", "2a", 0.3567, 0.6851, 0.9257], ["O", "2a", 0.423, 0.7828, 0.4651], ["O", "2a", 0.4263, 0.0062, 0.9106], ["O", "2a", 0.4607, 0.7361, 0.1993]]}}, "values": {"volume_Å3_per_atom": 17.52, "density_g_per_cm3": 3.09, "formation_energy_eV_per_atom": -2.327, "band_gap_eV": 4.72, "least_direct_gap_eV": 4.72, "magnetic_order": "none"}, "measured": ["Measured at an unlisted temperature: a = 7.218 Å, b = 9.254 Å, c = 8.864 Å and β = 99.38° (Sun et al., Acta Crystallographica E, 2004; COD 2203259). The relaxed volume is 8.0% larger. In the measured cell, the relaxed fractional coordinates put every atom within 0.11 Å of its measured place."], "notes_on_the_results": {"notes": ["Relaxed CsLaP₄O₁₂: space group P2_1, 36 atoms in the primitive cell, 17.52 Å³ per atom, 3.09 g/cm³", "Neighbours: Cs has 10 O at 3.12 to 3.91 Å [3 more O at 4.09 to 4.21 Å]. La has 8 O at 2.45 to 2.66 Å. P1, P2, P3 and P4 have 4 O at 1.50 to 1.65 Å. O1 has 1 P at 1.51 Å, 1 La at 2.60 Å and 2 Cs at 3.49 and 3.74 Å. O2, O3, O7 and O11 have 1 P at 1.50 to 1.51 Å, 1 La at 2.51 to 2.66 Å and 1 Cs at 3.12 to 3.40 Å. O4 and O6 have 2 P at 1.62 to 1.63 Å (131 to 144° apart). O5 and O12 have 2 P at 1.63 to 1.65 Å (130 to 132° apart) and 1 Cs at 3.29 to 3.61 Å. O8 and O10 have 1 P at 1.50 Å, 1 La at 2.45 to 2.61 Å and 1 Cs at 3.75 to 3.91 Å. O9 has 1 P at 1.50 Å and 1 La at 2.53 Å. The shortest Cs–P distance is 3.80 Å.", "Formation energy: −2.327 eV per atom, from bcc Cs (space group Im-3m), double hcp La (space group P6_3/mmc), black P (space group Cmce; measured enthalpies usually start from red P or else from white P, which lies higher) and O₂ molecules.", "Magnetism: no moments survive from a start with parallel spins.", "Band gap (revPBE): 4.72 eV, direct, at the zone-boundary point k = (0.5, 0, 0). The conduction bands are as low at the zone-boundary point k = (0, 0, 0.5), to within 0.01 eV. Here k is in the reciprocal axes of the conventional cell."]}, "run_times": {"this_calculation": ["The learned potential PET-MAD, first guess at the structure, which DFT may not use (36 atoms): 20 s on 4 vCPUs (AMD EPYC).", "revPBE single point (36 atoms, 16 k-points, spin-polarised): 54 s on 4 vCPUs (AMD EPYC).", "revPBE single point (36 atoms, 60 k-points): 15 s on 16 vCPUs (AMD EPYC).", "revPBE relaxation (36 atoms, 16 k-points, 11 steps): 25 s on 16 vCPUs (AMD EPYC).", "revPBE single point with band energies, 2 runs (36 atoms, 16 k-points): 28 s (bands at 70 k-points) and 45 s (bands at 38 k-points) on 16 vCPUs.", "Together these used 35 vCPU-minutes."]}}